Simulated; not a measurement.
{"formula": "LaMn3Ga4O12", "space_group": "Im-3", "property": "band gap and magnetic moments under pressure", "method": {"name": "r²SCAN+U (U = 1.7 eV on Mn), from cells of slightly less and more volume with the shape and atoms relaxed, at 0 K", "program": "dft", "known_error": "In our tests of r²SCAN on nine mostly stiff crystals without moments, the gap's dE/d ln V was on average 1.0 eV from the measured one and its dE/dP 7 meV per GPa, though a soft crystal's error per GPa can be many times that, and those tests say nothing of a magnet's slopes."}, "notes": ["The remaining notes are on the crystal's structure and ground state.", "In our tests on oxides, the gap in r²SCAN with a U missed measured ones by 0.5 eV on average, and was about as often too wide as too narrow.", "r²SCAN+U can choose the wrong magnetic order, or give one to a crystal that really has none."], "structure": {"cell": {"a": 7.416}, "sites": [["La", "2a", 0, 0, 0], ["Mn", "6b", 0, 0.5, 0.5], ["Ga", "8c", 0.25, 0.25, 0.25], ["O", "24g", 0, 0.1767, 0.3096]], "relaxed_in": "r²SCAN+U (U = 1.7 eV on Mn)", "starting_structure": "a calculated one from the Alexandria database"}, "values": {"gap_slope_with_pressure_meV_per_GPa": 20.8, "gap_slope_with_log_volume_eV": -4.41, "least_direct_gap_slope_with_log_volume_eV": -4.37, "log_moment_slope_with_log_volume": 0.28, "hydrostatic_bulk_modulus_GPa": 212}, "ground_state": {"method": "r²SCAN+U", "program": "dft", "energy_above_hull_meV_per_atom": 16, "band_gap_eV": 2.99, "magnetic_order": "antiferromagnetic"}, "notes_on_the_results": {"notes": ["With 2% less and more volume (steps of 0.02 in ln V), and the shape and atoms relaxed, in the same magnetic order, the pressure changes by +4.44 and −4.06 GPa, which is a bulk modulus of 212 GPa.", "The r²SCAN+U gap changes by +88 meV when squeezed and by −88 meV when stretched, so dE/d ln V is −4.41 eV and dE/dP is 20.8 meV per GPa.", "The least direct gap changes by +87 meV when squeezed and by −88 meV when stretched, so its dE/d ln V is −4.37 eV and its dE/dP is 20.6 meV per GPa.", "The integral of the spin density's size, which is 0.64 μB per atom, changes by −0.54% when squeezed and by +0.56% when stretched, so d ln m/d ln V is 0.28."]}, "run_times": {"this_property": ["r²SCAN+U relaxation in a fixed cell, 3 runs (40 atoms, 5×5×5 k-mesh, spin-polarised): from 22 s to 31 s (both of those: 3 steps) on 16 vCPUs (AMD EPYC), summing to 82 s.", "r²SCAN+U single point with band energies, 3 runs (40 atoms, 5×5×5 k-mesh, bands at 20 k-points, spin-polarised): 21 to 24 s each on 16 vCPUs (AMD EPYC), summing to 66 s.", "Together these used 39 vCPU-minutes."]}}